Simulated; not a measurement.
{"title": "On bare bixbyite Y₂O₃(111), one Y atom takes 3 CF₃COO", "sort": "removal by an acid", "process": "A model of a step in thermal atomic layer etching. Materials and reagents are varied systematically, so this pair needn't be a known or workable etch.", "surface": "bare bixbyite Y₂O₃(111). The reacting atom is one of the top Y atoms, chosen for its low coordination. It starts with 5 O as neighbours.", "notation": "Each energy is that of its equation's right side less the left, so it's negative where energy is released. What isn't in square brackets is a gas.", "series": [{"series": "On oxides, a metal atom takes 3 CF₃COO", "what_changes": "the surface", "here": "bare bixbyite Y₂O₃(111)"}, {"series": "On the (111) face of a bixbyite oxide, a metal atom takes 3 CF₃COO", "what_changes": "the compound", "here": "Y₂O₃"}, {"series": "On bare bixbyite Y₂O₃(111), one Y atom takes 3 of an anionic ligand", "what_changes": "the ligand", "here": "CF₃COO"}, {"series": "On bare bixbyite Y₂O₃(111), one Y atom takes one CF₃COO after another", "what_changes": "their number", "here": 3}, {"series": "On oxides, a metal atom takes as many CF₃COO as its valence", "what_changes": "the surface", "here": "bare bixbyite Y₂O₃(111)"}], "method": {"slab": "The slab was cut from the bulk crystal, with 3 trilayers, of which the lowest is held. Its back is bare and relaxed. For this record DFT relaxed all but the 40 held atoms of the slab's 120 (Y₄₈O₇₂), in a periodic cell of 14.97 by 14.97 Å at 120° (1.94 nm²) that is 27.5 Å high.", "dft": "Plane-wave PAW DFT in our DFT code, with a cutoff of 570 eV (around which the plane waves fade out), the Γ point alone, Gaussian smearing of 0.02 eV and a dipole correction. Each gas is one molecule in a box, at the same cutoff. Structures were converged on r²SCAN+rVV10's own forces, to 0.03 eV/Å unless a doubt says otherwise, by our optimiser, in which a learned potential only chooses the next point. Each energy is then a single point with a search for lower electronic states, magnetic ones included. The values in HSE06-D3(BJ), rev-vdW-DF2, RPBE and ωB97M-V are such single points on r²SCAN+rVV10's structures, and not those methods' own minima or saddles. RPBE has no dispersion term, so can put a state that dispersion binds, as it does a large adsorbed molecule, far too high.", "search": "Each changed surface was searched with the potential PET-MAD-S 1.6, learned from r²SCAN without spin, with D3(BJ) added, in 480 to 624 relaxations from random starts, short hot dynamics, ligands placed anew, hops of anions and hops of protons. Only forms in which every ligand is whole and bonded to the reacting atom, and no other metal atom has moved by over 1.6 Å, were counted. Those counts include a deeper search, from new starts and with more moves of anions, for the surface with 2 CF₃COO on its Y atom and 2 H on its O atoms, the surface with 3 CF₃COO on its Y atom and 3 H on its O atoms and the surface without its Y atom and with 3 H in its place. For the surface with 2 CF₃COO on its Y atom and 2 H on its O atoms, DFT also relaxed a form that was found from another start. For the surface with 3 CF₃COO on its Y atom and 3 H on its O atoms, DFT also relaxed a form that was found from another start. The vacancy was also searched without the limit on moves, which gained 0.1 eV at most. More starts were then made from these states' forms and their relatives' (with other ligands, or more or fewer, on this slab or a like one), and most were first relaxed and ranked with a second learned potential. Such a start led DFT to the given form of [the surface with 2 CF₃COO on its Y atom and 2 H on its O atoms] and [the surface with 3 CF₃COO on its Y atom and 3 H on its O atoms]. This record's counts and times leave out that ranking, and the starts that weren't kept. Molecules' shapes and spins were searched with the learned potential OrbMol-v2. DFT relaxed the lowest one or few of each, and its own lowest is given. A lower form may exist.", "crystal": "The bulk crystal is Y₂O₃ in the space group Ia-3, relaxed in r²SCAN+rVV10, with a 3×3×3 mesh of k-points."}, "known_errors": ["This sort missed our check against whether acetylacetone etches oxide powders continuously, a little or not at all, which tests only an order. Over 9 cases, the energy of an atom's whole removal from one flat face in r²SCAN+rVV10 put 7 of 20 like pairs (35%) in the measured order, where the mark was 75% and chance gives 50%. So these energies alone don't tell which oxides an acid etches. No other acid was tested. Split afterwards, 4 of 6 pairs of one valence were right, but only 3 of the other 14. The likely reason is that these energies lack the entropy of the gas that is used up, and so favour a metal that takes more ligands.", "A search with twice the effort and another seed led DFT to a form of one of the changed surfaces over 0.1 eV lower in 11 of 46 repeated cases (by up to 1.33 eV). Those repeats were made without any deeper search. On halides, slabs with 1.5 to 2.1 times the atoms changed 12 cases' energies by 0.076 eV on average (2.1% of their mean size), and by at most 0.22. VASP, on the same structures and where it found the same total moments, changed 26 cases' energies by 0.035 eV on average (1.3% of their mean size), and by at most 0.18. A finer k-mesh changed 24 cases' energies by 0.007 eV on average (0.2% of their mean size), and by at most 0.08.", "With two or more ligands on the atom, one search alone can miss a far lower form. ", "Molecules and crystals passed our check of the changes between like cases, against measured or tabulated enthalpies, which include the vibrations that these energies lack. r²SCAN+rVV10's mean errors, with their shares of the enthalpies' mean size, were 0.17 eV (5%) for 19 sublimations of halides, 0.10 eV (9%) for 13 gaseous dimers and adducts, 0.31 eV (33%) for 9 gas reactions that each exchange two to four F for Cl (half of it from InF₃ alone) and 0.33 eV (35%) for 4 reactions that form gaseous acetylacetonates. In the first two groups its values mostly lie above the enthalpies. On r²SCAN+rVV10's structures the four shares were 4, 8, 50 and 52% in HSE06-D3(BJ); 11, 10, 39 and 46% in rev-vdW-DF2; 43, 42, 41 and 53% in RPBE; 4, 5, 35 and 24% in ωB97M-V.", "Energies are electronic ones, extrapolated to no smearing, with no zero-point, thermal or entropy terms and no spin–orbit coupling. They hold for this slab and coverage, and the slab's size wasn't varied for this case.", "These are differences between minima. No barrier was calculated, nor any decomposition of the ligands, and each gas is the one written molecule, though some would condense or form larger ones."], "values": [{"quantity": "energy to take up the last ligand from its acid", "definition": "[the surface with 2 CF₃COO on its Y atom and 2 H on its O atoms] + CF₃COOH → [the surface with 3 CF₃COO on its Y atom and 3 H on its O atoms]", "eV": {"r²SCAN+rVV10": -2.45, "HSE06-D3(BJ)": -2.22, "rev-vdW-DF2": -2.09, "RPBE": -1.13, "ωB97M-V": -2.41}, "agreement": "The 4 methods with dispersion agree on the sign, and span 0.36 eV, or 15% of r²SCAN+rVV10's value. RPBE, without dispersion, has the same sign as r²SCAN+rVV10."}, {"quantity": "energy for the atom to leave with its ligands", "definition": "[the surface with 3 CF₃COO on its Y atom and 3 H on its O atoms] → [the surface without its Y atom and with 3 H in its place] + Y(CF₃COO)₃", "eV": {"r²SCAN+rVV10": 7.36, "HSE06-D3(BJ)": 7.07, "rev-vdW-DF2": 6.47, "RPBE": 3.57, "ωB97M-V": 7.62}, "agreement": "The 4 methods with dispersion agree on the sign, and span 1.15 eV, or 16% of r²SCAN+rVV10's value. RPBE, without dispersion, has the same sign as r²SCAN+rVV10."}, {"quantity": "energy of the whole removal from this site", "definition": "[the starting surface] + 3 CF₃COOH → [the surface without its Y atom and with 3 H in its place] + Y(CF₃COO)₃", "eV": {"r²SCAN+rVV10": -0.98, "HSE06-D3(BJ)": -0.8, "rev-vdW-DF2": -0.85, "RPBE": -1.08, "ωB97M-V": -0.89}, "agreement": "The 4 methods with dispersion agree on the sign, and span 0.18 eV, or 18% of r²SCAN+rVV10's value. RPBE, without dispersion, has the same sign as r²SCAN+rVV10."}, {"quantity": "energy of the whole removal from the bulk crystal", "definition": "[one Y atom's share of the bulk crystal] + 3 CF₃COOH → Y(CF₃COO)₃ + 1.5 H₂O", "eV": {"r²SCAN+rVV10": 0.43, "HSE06-D3(BJ)": 0.6, "rev-vdW-DF2": 0.39, "RPBE": -0.2, "ωB97M-V": 0.49}, "agreement": "The 4 methods with dispersion agree on the sign, and span 0.21 eV, or 49% of r²SCAN+rVV10's value. RPBE, without dispersion, has the opposite sign to r²SCAN+rVV10."}], "notes": ["In the search for the surface with 2 CF₃COO on its Y atom and 2 H on its O atoms, the learned potential met a form 0.62 eV below the given one, in which a ligand was no longer bonded to the reacting atom, and which DFT didn't calculate. That form was passed over, so the state may be metastable.", "With 2 CF₃COO, 1 of the surface's own O has changed site. That state's energy includes this, on which the methods can differ much.", "In the search for the surface with 3 CF₃COO on its Y atom and 3 H on its O atoms, the learned potential met a form 0.89 eV below the given one, in which a ligand was no longer bonded to the reacting atom, and which DFT didn't calculate. That form was passed over, so the state may be metastable.", "With 3 CF₃COO, 2 of the surface's own O have changed site. That state's energy includes this, on which the methods can differ much."], "states": {"about": "All of these are r²SCAN+rVV10's, unless a key names another method. An atom's number is its place in the cell, and a bonded neighbour is any atom within about 1.3 times the sum of the covalent radii. A slab's gap and edges are those of the whole thin slab at its k-points, surface states and underside included, so they aren't the material's own. Where a molecule has no bound empty level, its LUMO is a state of its box. The dipole is the whole cell's, and is positive where its positive end is on top. Numbers differ from state to state. Positions are those of the reacting atom, its ligands and their bonded neighbours, or of the atoms around a vacancy, with the vacuum along +z.", "each": [{"state": "the starting surface", "formula": "Y₄₈O₇₂", "bonded_neighbours_Å": {"Y106": "O115 2.18, O80 2.20, O111 2.24, O109 2.24, O88 2.40"}, "bonds_that_tie_it_to_the_surface_Å": {"Y106": [2.18, 2.2, 2.24, 2.24, 2.4]}, "bader_charges_e": {"Y106": 2.19}, "gap_eV": {"r²SCAN+rVV10": 3.51, "HSE06-D3(BJ)": 4.38}, "band_edges_from_the_vacuum_eV": {"r²SCAN+rVV10": {"highest_filled": -5.7, "lowest_empty": -2.19}, "HSE06-D3(BJ)": {"highest_filled": -6.37, "lowest_empty": -1.99}}, "dipole_e_Å": 0.0, "positions_Å": "O80 9.28 3.36 11.06; O88 9.46 0.75 12.39; Y106 9.36 3.00 13.22; O109 7.29 2.23 13.59; O111 9.39 5.20 13.59; O115 11.37 2.33 13.72"}, {"state": "the surface with 2 CF₃COO on its Y atom and 2 H on its O atoms", "formula": "Y₄₈C₄H₂O₇₆F₆", "other_starts_relaxed_by_dft_lie_higher_by_eV": [0.56, 0.74, 0.78, 1.04], "bonded_neighbours_Å": {"Y106": "O109 2.12, O111 2.20, O80 2.24, O88 2.33, O136 2.50, O123 2.54", "H121": "O115 0.96", "H122": "O118 0.96"}, "bonds_that_tie_it_to_the_surface_Å": {"Y106": [2.12, 2.2, 2.24, 2.33]}, "ligands'_bonds_to_metal_atoms_Å": ["CF₃COO: O123–Y106 2.54, O129–Y99 2.50, O129–Y103 2.74", "CF₃COO: O130–Y103 2.51, O136–Y98 2.45, O136–Y103 2.62, O136–Y106 2.50"], "rise_from_its_starting_place_Å": 0.06, "bader_charges_e": {"Y106": 2.22, "O123": -1.27, "O129": -1.31, "O130": -1.25, "O136": -1.34, "sum over the ligands": -1.75}, "gap_eV": {"r²SCAN+rVV10": 3.32, "HSE06-D3(BJ)": 4.42}, "dipole_e_Å": -0.34}, {"state": "the surface with 3 CF₃COO on its Y atom and 3 H on its O atoms", "formula": "Y₄₈C₆H₃O₇₈F₉", "other_starts_relaxed_by_dft_lie_higher_by_eV": [0.33, 0.72, 0.85, 1.06], "bonded_neighbours_Å": {"Y106": "O109 2.07, O88 2.18, O80 2.18, O144 2.43, O131 2.49, O130 2.54", "H121": "O115 0.96", "H122": "O118 0.96", "H123": "O111 0.96"}, "bonds_that_tie_it_to_the_surface_Å": {"Y106": [2.07, 2.18, 2.18]}, "ligands'_bonds_to_metal_atoms_Å": ["CF₃COO: O124–Y99 2.64, O124–Y103 2.65, O130–Y106 2.54", "CF₃COO: O131–Y98 2.54, O131–Y103 2.74, O131–Y106 2.49, O137–Y103 2.48", "CF₃COO: O138–Y101 2.49, O144–Y104 2.51, O144–Y106 2.43"], "rise_from_its_starting_place_Å": 0.05, "bader_charges_e": {"Y106": 2.2, "O124": -1.31, "O130": -1.28, "O131": -1.34, "O137": -1.24, "O138": -1.23, "O144": -1.34, "sum over the ligands": -2.64}, "gap_eV": {"r²SCAN+rVV10": 3.03, "HSE06-D3(BJ)": 4.18}, "band_edges_from_the_vacuum_eV": {"r²SCAN+rVV10": {"highest_filled": -5.94, "lowest_empty": -2.92}, "HSE06-D3(BJ)": {"highest_filled": -6.62, "lowest_empty": -2.44}}, "dipole_e_Å": -0.26, "positions_Å": "O80 9.27 3.45 11.20; O88 9.61 0.88 12.37; Y98 13.42 3.15 12.88; Y99 7.43 -0.09 13.08; Y101 11.45 6.75 13.16; Y103 11.43 -0.01 13.24; Y104 7.49 6.66 13.21; Y106 9.14 2.80 13.28; O109 7.17 2.17 13.36; O111 11.27 8.91 14.31; O115 1.78 5.25 14.34; O118 13.23 -1.20 14.20; H121 1.68 5.33 15.29; H122 13.23 -1.21 15.16; H123 11.35 8.84 15.27; O124 9.38 -0.86 14.69; C125 9.28 0.07 15.54; C126 9.42 -0.34 17.03; F127 8.23 -0.83 17.45; F128 9.74 0.69 17.81; F129 10.33 -1.30 17.19; O130 9.03 1.27 15.30; O131 11.40 2.52 14.28; C132 11.74 1.97 15.39; C133 12.00 2.92 16.58; F134 12.42 2.27 17.65; F135 10.84 3.54 16.89; F136 12.89 3.86 16.25; O137 11.85 0.76 15.56; O138 10.60 6.23 15.44; C139 9.60 5.56 15.26; C140 8.57 5.38 16.40; F141 8.08 4.14 16.43; F142 7.53 6.22 16.08; F143 9.02 5.72 17.59; O144 9.20 5.07 14.13"}, {"state": "CF₃COOH", "formula": "C₂HO₂F₃", "bonded_neighbours_Å": {"H1": "O2 0.97"}, "bader_charges_e": {"H1": 0.61, "O8": -1.18}}, {"state": "the surface without its Y atom and with 3 H in its place", "formula": "Y₄₇H₃O₇₂", "other_starts_relaxed_by_dft_lie_higher_by_eV": [0.07, 0.17], "bonded_neighbours_Å": {"H120": "O108 0.97", "H121": "O110 0.96", "H122": "O114 0.96", "O80": "Y60 2.18, Y53 2.19, Y68 2.25", "O108": "H120 0.97, Y106 2.28, Y99 2.29", "O88": "Y99 2.20, Y68 2.22, Y103 2.22", "O114": "H122 0.96, Y103 2.25, Y98 2.29", "O110": "H121 0.96, Y104 2.28, Y101 2.30"}, "gap_eV": {"r²SCAN+rVV10": 3.47, "HSE06-D3(BJ)": 4.33}, "dipole_e_Å": 0.17, "positions_Å": "O80 9.27 3.40 10.96; O88 9.50 0.53 12.39; O108 7.21 2.18 13.59; O110 9.44 5.61 14.13; O114 11.70 2.14 14.16; H120 8.04 2.54 13.25; H121 9.41 4.77 14.59; H122 11.26 2.61 14.87"}, {"state": "Y(CF₃COO)₃", "formula": "YC₆O₆F₉", "bonded_neighbours_Å": {"Y1": "O2 2.29, O16 2.29, O15 2.29, O22 2.30, O9 2.30, O8 2.30, C17 2.62, C3 2.62, C10 2.62"}, "bader_charges_e": {"Y1": 2.31, "O2": -1.24, "O8": -1.24, "O9": -1.24, "O15": -1.24, "O16": -1.24, "O22": -1.24}, "homo_lumo_gap_eV": {"r²SCAN+rVV10": 5.68, "HSE06-D3(BJ)": 7.09}, "positions_Å": "Y1 10.51 9.86 9.97; O2 10.83 9.80 12.23; C3 10.50 11.01 12.31; C4 10.51 11.66 13.72; F5 11.74 11.58 14.24; F6 9.67 10.99 14.52; F7 10.14 12.93 13.67; O8 10.18 11.70 11.31; O9 11.36 10.95 8.13; C10 12.45 10.34 8.28; C11 13.60 10.57 7.28; F12 14.75 10.74 7.92; F13 13.37 11.64 6.52; F14 13.70 9.50 6.48; O15 12.64 9.51 9.21; O16 8.36 9.50 9.25; C17 8.55 8.26 9.30; C18 7.39 7.33 8.86; F19 7.27 7.40 7.53; F20 6.25 7.74 9.42; F21 7.62 6.07 9.21; O22 9.65 7.75 9.65"}, {"state": "H₂O", "formula": "H₂O", "bonded_neighbours_Å": {"H1": "O2 0.96"}, "bader_charges_e": {"H1": 0.57, "O2": -1.14}}]}, "run_times": ["r²SCAN+rVV10 relaxation in our DFT code, with the learned potential PET-MAD choosing the steps, 24 runs (120 to 144 atoms): 65 to 959 s each on 16 vCPUs (AMD EPYC, AMD EPYC 9755, Intel Xeon).", "r²SCAN+rVV10 single point in our DFT code, with a search for lower electronic states, 24 runs (120 to 144 atoms): 119 to 362 s each on 16 vCPUs (AMD EPYC, AMD EPYC 9755, Intel Xeon, Intel Xeon 6975P-C).", "search for low forms with the learned potential PET-MAD and D3(BJ), 9 runs (122 to 144 atoms): 1,573 to 6,698 s each on 16 vCPUs (AMD EPYC, Intel Xeon).", "search for low forms with the learned potential PET-MAD and D3(BJ) (120 atoms): 2,345 s on 32 vCPUs (AMD EPYC).", "rev-vdW-DF2 single point in our DFT code, with a search for lower electronic states, 5 runs (120 to 144 atoms): 70 to 178 s each on 16 vCPUs (AMD EPYC, AMD EPYC 9755).", "RPBE single point in our DFT code, with a search for lower electronic states, 5 runs (120 to 144 atoms): 60 to 144 s each on 16 vCPUs (AMD EPYC, AMD EPYC 9755, Intel Xeon).", "HSE06-D3(BJ) single point in our DFT code, with a search for lower electronic states, 3 runs (120 to 122 atoms): 18 to 21 s each on one H200.", "ωB97M-V single point in our DFT code, with a search for lower electronic states, 2 runs (120 to 122 atoms): 44 to 51 s each on one H200.", "HSE06-D3(BJ) single point in our DFT code, with a search for lower electronic states, 2 runs (136 to 144 atoms): 24 s each on one H100.", "ωB97M-V single point in our DFT code, with a search for lower electronic states, 3 runs (122 to 144 atoms): 59 to 64 s each on one H100.", "search for a molecule's low forms with the learned potential OrbMol-v2, 3 runs (3 to 22 atoms): 8 to 75 s each on 8 vCPUs (AMD EPYC).", "r²SCAN+rVV10 relaxation of a molecule in our DFT code, with the learned potential OrbMol-v2 choosing the steps, 3 runs (3 to 22 atoms): 14 to 82 s each on 16 vCPUs (AMD EPYC, Intel Xeon).", "r²SCAN+rVV10 single point of a molecule in our DFT code, with a search for lower electronic states, 2 runs (3 to 8 atoms): 32 to 38 s each on 8 vCPUs (AMD EPYC).", "rev-vdW-DF2 single point of a molecule in our DFT code, with a search for lower electronic states, 2 runs (3 to 8 atoms): 18 to 27 s each on 8 vCPUs (AMD EPYC).", "RPBE single point of a molecule in our DFT code, with a search for lower electronic states, 2 runs (3 to 8 atoms): 11 to 14 s each on 8 vCPUs (AMD EPYC).", "HSE06-D3(BJ) single point of a molecule in our DFT code, with a search for lower electronic states (8 atoms): 15 s on one H200.", "ωB97M-V single point of a molecule in our DFT code, with a search for lower electronic states (8 atoms): 19 s on one H200.", "r²SCAN+rVV10 single point of a molecule in our DFT code, with a search for lower electronic states (22 atoms): 123 s on 16 vCPUs (Intel Xeon).", "rev-vdW-DF2 single point of a molecule in our DFT code, with a search for lower electronic states (22 atoms): 122 s on 16 vCPUs (Intel Xeon).", "RPBE single point of a molecule in our DFT code, with a search for lower electronic states (22 atoms): 42 s on 16 vCPUs (Intel Xeon).", "HSE06-D3(BJ) single point of a molecule in our DFT code, with a search for lower electronic states (22 atoms): 197 s on 16 vCPUs (AMD EPYC 9755).", "ωB97M-V single point of a molecule in our DFT code, with a search for lower electronic states (22 atoms): 590 s on 16 vCPUs (Intel Xeon 6975P-C).", "HSE06-D3(BJ) single point of a molecule in our DFT code, with a search for lower electronic states (3 atoms): 20 s on 8 vCPUs (AMD EPYC).", "ωB97M-V single point of a molecule in our DFT code, with a search for lower electronic states (3 atoms): 66 s on 8 vCPUs (AMD EPYC).", "r²SCAN+rVV10 single point of the bulk crystal in our DFT code, with a search for lower electronic states (40 atoms): 28 s on 16 vCPUs (AMD EPYC).", "rev-vdW-DF2 single point of the bulk crystal in our DFT code, with a search for lower electronic states (40 atoms): 12 s on 16 vCPUs (AMD EPYC).", "RPBE single point of the bulk crystal in our DFT code, with a search for lower electronic states (40 atoms): 16 s on 16 vCPUs (AMD EPYC).", "HSE06-D3(BJ) single point of the bulk crystal in our DFT code, with a search for lower electronic states (40 atoms): 26 s on one H200.", "ωB97M-V single point of the bulk crystal in our DFT code, with a search for lower electronic states (40 atoms): 66 s on one H200."]}